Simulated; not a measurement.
{"formula": "Ce2SbS5Br", "space_group": "P2_1/c", "property": "magnetic ground state among collinear orders", "method": {"name": "r²SCAN", "program": "dft", "known_error": "On compounds of Ce, Yb and the actinides in our tests, it told rightly whether a magnet has a net moment or is an antiferromagnet in 29 of 41, and gave moments to 30 of 43 that have no magnetic order. Its competing phases and elements may have used any of our builds. Put on one zero, their energies agreed within 0.13 meV per atom in nine of ten, but about one magnetic run in fifty ended in another state."}, "notes": ["The moments are spins alone, and a site's is that within a sphere whose radius is about 0.4 of its atom's shortest bond.", "A label such as Ce1 counts that element's sites, in the structure's order.", "The values with spin–orbit coupling rest on a further run, with no atom moved and the spins started along c. All the others leave it out. A small change in Ce's spin doesn't show that the coupling matters little.", "r²SCAN leaves the 4f electron of trivalent Ce at the Fermi level, which can make an insulator a metal. A partly filled 4f shell has several states in r²SCAN, and a calculation can end in one that is up to 0.1 eV per atom above the lowest.", "Beside the open 4f shell of trivalent Ce, Eu or Yb, the gap in r²SCAN usually opens at the 4f levels, and was 4 to 8 times too narrow in our tests on five oxides.", "The moment on Ce is the spin alone, without the orbital moment, which opposes the spin and is usually larger."], "caution": "Some of these results are doubtful; see the notes after them.", "structure": {"cell": {"a": 5.542, "b": 17.829, "c": 8.906, "beta": 90.05}, "sites": [["Ce", "4e", 0.241, 0.1977, 0.3449], ["Ce", "4e", 0.2512, 0.0301, 0.7777], ["Sb", "4e", 0.2963, 0.6691, 0.4829], ["S", "4e", 0.0636, 0.1734, 0.6565], ["S", "4e", 0.2468, 0.5425, 0.5736], ["S", "4e", 0.2551, 0.6414, 0.2147], ["S", "4e", 0.259, 0.1547, 0.0203], ["S", "4e", 0.438, 0.1736, 0.6554], ["Br", "4e", 0.2481, 0.0279, 0.4038]], "relaxed_in": "r²SCAN", "starting_structure": "a calculated one from the Materials Project"}, "values": {"magnetic_order": "ferromagnetic", "kind_of_order_is_decided_in_this_method": false, "net_moment_μB_per_formula_unit": 2.0, "magnetisation_T": 0.11, "site_moments_μB": {"Ce1": 0.99, "Ce2": 1.0}, "with_spin_orbit": {"sizes_of_spin_moments_μB": {"Ce": 0.99}, "net_spin_moment_μB_per_formula_unit": 1.98}, "without_it_on_the_same_k_points": {"sizes_of_spin_moments_μB": {"Ce": 1.0}, "net_spin_moment_μB_per_formula_unit": 2.0}, "list_of_orders_from_another_structure_or_filling": [{"order": "spins opposed in none of the Ce–Ce pairs at 4.82 Å, none at 4.86 Å, half at 4.97 Å, all at 5.45 Å and none at 5.89 Å", "energy_meV_per_magnetic_atom": -15.3}, {"order": "spins opposed in half of the Ce–Ce pairs at 4.82 Å, half at 4.86 Å, half at 4.97 Å, all at 5.45 Å and all at 5.89 Å", "energy_meV_per_magnetic_atom": -15.3}, {"order": "spins opposed in all of the Ce–Ce pairs at 4.82 Å, half at 4.86 Å, none at 4.97 Å, half at 5.45 Å and half at 5.89 Å", "energy_meV_per_magnetic_atom": -15.1}, {"order": "spins opposed in all of the Ce–Ce pairs at 4.82 Å, all at 4.86 Å, half at 4.97 Å, all at 5.45 Å and none at 5.89 Å", "energy_meV_per_magnetic_atom": -15.0}, {"order": "parallel spins", "energy_meV_per_magnetic_atom": 0}]}, "ground_state": {"method": "r²SCAN", "program": "dft", "energy_above_hull_meV_per_atom": 7}, "notes_on_the_results": {"notes": ["By their coarse meshes of k-points, the list's energies can be several meV off.", "The runs in the list of orders had another structure, spin state or filling of the orbitals than the ground state, so their energies don't measure the coupling of its spins.", "The crystal's relaxation began in space group Pnma with 36 atoms in the primitive cell, and didn't keep that symmetry.", "The magnetic order is undecided, since no other order was obtained on this structure. The values are for the one that reached it. The pairs that S bridges at over 140° are Ce–S–Ce at 5.87 Å (149°).", "This is the lowest state found from 41 collinear starts. The list's distances and energies, per Ce, are from rougher runs with fewer k-points, on the structure to which parallel spins first relaxed. With the two compared states relaxed and with the full k-points, the lowest of them no longer lies lower. The list leaves out further states, from −10.1 up.", "Parallel spins gain 43 meV per Ce by a distortion that changes the crystal's symmetry, to which an opposed start led. Much of that gain may come from another filling of the f orbitals, and not from the atoms' moves. No other order was obtained there, so none is compared with it."]}}